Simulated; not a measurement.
{"formula": "Ca5Sn3O", "space_group": "I4/mcm", "property": "magnetic moments under pressure", "method": {"name": "r²SCAN, from cells of slightly less and more volume with the shape and atoms relaxed, at 0 K", "program": "dft", "known_error": "In our tests of r²SCAN on three strongly magnetic metals, the net moment's fall with pressure was within 12% of the measured one in two of them, but three times too small in YFe₂, and in 29 crystals whose d ln m/d ln V was 1 or more, another meta-GGA found no magnetic order in half, and typically differed by a factor of two in the rest."}, "notes": ["The values leave out spin–orbit coupling."], "caution": "The crystal's structure or ground state is in some doubt; see the notes after the results.", "values": {"log_moment_slope_with_log_volume": -1.38, "hydrostatic_bulk_modulus_GPa": 36.8}, "structure": {"cell": {"a": 8.209, "c": 15.018}, "sites": [["Ca", "4c", 0, 0, 0], ["Ca", "16l", 0.1506, 0.6506, 0.1607], ["Sn", "4a", 0, 0, 0.25], ["Sn", "8h", 0.3753, 0.8753, 0], ["O", "4b", 0, 0.5, 0.25]], "relaxed_in": "r²SCAN", "starting_structure": "a calculated one from the Alexandria database"}, "ground_state": {"method": "r²SCAN", "program": "dft", "energy_above_hull_meV_per_atom": 85, "magnetic_order": "ferromagnetic", "kind_of_order_is_decided_in_this_method": false}, "notes_on_the_results": {"notes": ["With 2% less and more volume (steps of 0.02 in ln V), and the shape and atoms relaxed, in the same magnetic order, the pressure changes by +0.77 and −0.70 GPa, which is a bulk modulus of 36.8 GPa. Each 1% of volume changes a by 0.29% and c by 0.42%.", "The integral of the spin density's size, which is 0.06 μB per atom, changes by +2.72% when squeezed and by −2.79% when stretched, so d ln m/d ln V is −1.38. The net moment changes by +0.015 and −0.014 μB per formula unit.", "The remaining notes are on the crystal's structure and ground state.", "The magnetic order is undecided, since the lowest states are too close to rank with confidence. DFT often gives a metal weak moments that the real one lacks, so this one's may not be real."]}, "run_times": {"this_property": ["r²SCAN relaxation in a fixed cell, 5 runs (18 atoms, 200 k-points, spin-polarised): from 19 s to 60 s (both of those: 2 steps) on 16 vCPUs, summing to 3.5 min."]}}